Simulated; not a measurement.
{"formula": "CeAu2Cd", "space_group": "Fm-3m", "property": "relaxed structure and formation energy", "method": {"name": "r²SCAN", "program": "dft", "known_error": "On alloys and other crystals with few anions or none in our tests, it missed measured formation enthalpies by 0.05 eV per atom and volumes by 1.5% on average. Its competing phases and elements may have used any of our builds. Put on one zero, their energies agreed within 0.13 meV per atom in nine of ten, but about one magnetic run in fifty ended in another state."}, "notes": ["A learned potential took the relaxation's first steps, and DFT finished it. No distortion of lower symmetry was looked for, except any that an order of spins or orbitals brings, so the crystal may be unstable against one.", "The values with spin–orbit coupling rest on a further run, with no atom moved and the spins started along c. All the others leave it out.", "The hull is built from a list of measured and predicted phases of these elements, in the same method. Most of those were relaxed by a learned potential and then loosely by DFT, which in a few left the potential's cell as it was.", "In our tests the cohesive energies of 22 transition metals missed by 0.4 eV per atom on average, and a compound carries its elements' errors in proportion.", "The states at the Fermi level are averaged over about 0.1 eV.", "The formation energy is relative to fcc Ce, fcc Au and hcp Cd.", "Our list of phases has no other structure of this formula, so none was compared.", "The relaxed crystal is itself among the listed phases, one from the Materials Project.", "r²SCAN leaves the 4f electron of trivalent Ce at the Fermi level, which can make an insulator a metal. A partly filled 4f shell has several states in r²SCAN, and a calculation can end in one that is up to 0.1 eV per atom above the lowest.", "r²SCAN can give a metal moments that are too large, or that the real one lacks, and can choose the wrong order.", "The moment on Ce is the spin alone, without the orbital moment, which opposes the spin and is usually larger."], "caution": "Some of these results are doubtful; see the notes after them.", "structure": {"cell": {"a": 7.113}, "sites": [["Ce", "4a", 0, 0, 0], ["Au", "8c", 0.25, 0.25, 0.25], ["Cd", "4b", 0.5, 0.5, 0.5]], "relaxed_in": "r²SCAN", "before_relaxation": {"source": "a calculated one from the Open Quantum Materials Database", "space_group": "Fm-3m", "cell": {"a": 7.196}, "sites": [["Ce", "4a", 0, 0, 0], ["Au", "8c", 0.25, 0.25, 0.25], ["Cd", "4b", 0.5, 0.5, 0.5]]}}, "values": {"formation_energy_eV_per_atom": -0.655, "energy_above_hull_meV_per_atom": 7, "cohesive_energy_eV_per_atom": 3.63, "band_gap_eV": 0.0, "states_at_fermi_level_per_eV_per_atom": 0.86, "unenhanced_sommerfeld_coefficient_mJ_per_K2_per_mol_of_atoms": 2.02, "density_g_per_cm3": 11.93, "volume_Å3_per_atom": 22.49, "magnetic_order": "ferromagnetic", "kind_of_order_is_decided_in_this_method": false, "net_moment_μB_per_formula_unit": 1.17, "formation_energy_with_spin_orbit_eV_per_atom": -0.656, "band_gap_with_spin_orbit_eV": 0.0, "states_at_fermi_level_with_spin_orbit_per_eV_per_atom": 0.7, "dimensions_of_bonding": 3, "is_polar": false, "nearest_neighbours_Å": {"Au–Cd": 3.08, "Ce–Au": 3.08}, "neighbours": {"Ce": "8 Au at 3.08 Å and 6 Cd at 3.56 Å", "Au": "4 Ce at 3.08 Å, 4 Cd at 3.08 Å and 6 Au at 3.56 Å", "Cd": "8 Au at 3.08 Å and 6 Ce at 3.56 Å"}, "lowest_mixture_of_other_formulas": [{"formula": "Ce6Au13Cd5", "space_group": "C2/m", "share_of_atoms": 0.5, "formation_energy_eV_per_atom": -0.679, "structure_is_from": "our own calculations"}, {"formula": "Ce6Au11Cd7", "space_group": "Cm", "share_of_atoms": 0.5, "formation_energy_eV_per_atom": -0.646, "structure_is_from": "our own calculations"}], "energy_above_that_mixture_meV_per_atom": 7}, "notes_on_the_results": {"notes": ["The magnetic order is undecided, since the lowest states are too close to rank with confidence.", "Spin–orbit coupling's change in the states at the Fermi level is so large that it may come from a sharp peak in the density of states, and is then unreliable."]}, "run_times": {"relaxation_and_ground_state": ["The learned potential PET-MAD, first guess at the structure, which DFT may not use (4 atoms): 14 s on 4 vCPUs (Intel Xeon).", "r²SCAN single point, 5 runs (spin-polarised): from 13 s (4 atoms, 7×7×7 k-mesh, light settings) to 51 s (8 atoms, 256 k-points, light settings) on 4 vCPUs (Intel Xeon), summing to 2.0 min.", "r²SCAN single point, 4 runs (spin-polarised): from 40 s (16 atoms, 128 k-points, light settings) to 95 s (8 atoms, 1,372 k-points) on 16 vCPUs (Intel Xeon), summing to 4.4 min.", "r²SCAN relaxation (4 atoms, 432 k-points, spin-polarised, 4 steps): 70 s on 4 vCPUs (Intel Xeon).", "r²SCAN relaxation, 3 runs (spin-polarised, 4 steps): from 37 s (4 atoms, 13×13×13 k-mesh) to 2.6 min (8 atoms, 1,372 k-points) on 16 vCPUs (Intel Xeon), summing to 4.3 min.", "r²SCAN single point, 2 runs (light settings): 4 s (4 atoms, 7×7×7 k-mesh) and 14 s (8 atoms, 216 k-points, spin-polarised) on 4 vCPUs (Intel Xeon).", "r²SCAN single point with band energies (4 atoms, 14×14×14 k-mesh, bands at 96 k-points, spin-polarised): 1.7 min on 4 vCPUs (Intel Xeon).", "r²SCAN single point with density of states (4 atoms, 12×12×12 k-mesh, spin-polarised): 69 s on 4 vCPUs (Intel Xeon).", "r²SCAN+SOC single point with density of states (4 atoms, 12×12×12 k-mesh): 47 s on 16 vCPUs (Intel Xeon).", "Together these used 3.0 vCPU-hours."]}}